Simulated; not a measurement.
{"formula": "Y6NiSi2S14", "space_group": "P3", "property": "band gap", "method": {"name": "HSE06, without phonons or spin–orbit coupling", "program": "dft", "known_error": "In our tests on 44 magnetic insulators of 3d metals, HSE06 missed the measured gap, mostly an edge of absorption, by 0.7 eV on average, and was usually too wide."}, "notes": ["The least direct gap is taken within one spin.", "HSE06's band edges were sought on its k-mesh, at points where the ground state's bands lie at or near their edges, and where its own levels pointed to a narrower gap. So a place that symmetry doesn't fix is usually taken from those bands, and is only rough.", "HSE06 can open a false gap in a magnetic chalcogenide, pnictide or intermetallic compound of V, Cr, Fe, Co or Ni that is really a metal, or make a real gap far too wide: in one of our tests three times the measured one.", "Excitations within a partly filled d shell can absorb light far below this gap.", "Coordinates of k are in the reciprocal axes of the conventional cell.", "The remaining notes are on the crystal's structure and ground state.", "r²SCAN can choose the wrong magnetic order, or give one to a crystal that really has none."], "caution": "The crystal's structure or ground state is in some doubt; see the notes after the results.", "structure": {"cell": {"a": 9.803, "c": 5.69}, "sites": [["Y", "3d", 0.1309, 0.3555, 0], ["Y", "3d", 0.3572, 0.2266, 0.4992], ["Ni", "1a", 0, 0, 0.2883], ["Si", "1b", "1/3", "2/3", 0.41], ["Si", "1c", "2/3", "1/3", 0.9167], ["S", "1b", "1/3", "2/3", 0.7787], ["S", "1c", "2/3", "1/3", 0.285], ["S", "3d", 0.0898, 0.2456, 0.5212], ["S", "3d", 0.1052, 0.5818, 0.2625], ["S", "3d", 0.2426, 0.1508, 0.0491], ["S", "3d", 0.5222, 0.1053, 0.769]], "relaxed_in": "r²SCAN", "starting_structure": "a guess, made by putting other elements into another crystal's structure, and relaxing or resizing it with learned potentials"}, "values": {"band_gap_eV": 2.9, "gap_type": "between opposite spins", "valence_top_at": "near k = (0, 0, 0.35)", "conduction_bottom_at": "M", "least_direct_gap_eV": 3.05, "least_direct_gap_at": "M"}, "ground_state": {"method": "r²SCAN", "program": "dft", "energy_above_hull_meV_per_atom": 0, "band_gap_eV": 1.66, "magnetic_order": "ferromagnetic", "kind_of_order_is_decided_in_this_method": false}, "notes_on_the_results": {"notes": ["The valence top is in the majority spin, and the conduction bottom in the other.", "The remaining notes are on the crystal's structure and ground state.", "The magnetic order is undecided, since the lowest states are too close to rank with confidence.", "The gap depends on the order: in r²SCAN and on the same k-points, another state, with opposed spins and no net moment, has a gap that is 0.06 eV wider."]}, "run_times": {"this_property": ["HSE06 single point with band energies (23 atoms, 18 k-points, bands at 6 k-points, spin-polarised): 1.8 min on 16 vCPUs (AMD EPYC)."]}}